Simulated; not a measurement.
{"formula": "Sc3FeGa3Ge2", "space_group": "P-62m", "property": "magnetocrystalline anisotropy and orbital moments", "method": {"name": "r²SCAN with spin–orbit coupling, in the projected form, by second variation, summed by tetrahedra", "program": "dft", "known_error": "On 20 ferromagnetic metals in our tests, given their measured structures and orders, it had the measured easy direction for 16 and the anisotropy constant within a factor of two for 10, but another order can reverse its sign. r²SCAN has no unique form for spins that can tilt. On 60 random magnets with small cells, in the DFT code but with smearing, older PAW data and coarser k-meshes, the spin–orbit part in its multicollinear form, which we trust less, differed from the projected form's by a median of 21%, and had the other sign for 6. In the projected form, second variation came within 10% of self-consistent runs for 56 of the 58 of those that had both."}, "notes": ["The anisotropy is for 0 K, and includes the dipolar energy. We haven't tested the orbital moments against measurements.", "The remaining notes are on the crystal's structure and ground state.", "r²SCAN puts the magnetic metals Cr, Fe and Co too low in energy beside many of their compounds, so one that has been made can seem unstable, most of all where that element is among its competing phases.", "r²SCAN can give a metal moments that are too large, or that the real one lacks, and can choose the wrong order."], "structure": {"cell": {"a": 6.668, "c": 3.959}, "sites": [["Sc", "3f", 0.4039, 0, 0], ["Fe", "1a", 0, 0, 0], ["Ga", "3g", 0.7667, 0, 0.5], ["Ge", "2d", "1/3", "2/3", 0.5]], "relaxed_in": "r²SCAN", "starting_structure": "a calculated one from the Alexandria database"}, "values": {"anisotropy_constant_MJ_per_m3": 0.18, "anisotropy_energy_meV_per_magnetic_atom": 0.17, "easy_axis": "c", "direction_is_clear_of_the_k_point_error": true, "orbital_moments_μB": {"spins along c": {"Sc": -0.004, "Fe": 0.054}, "spins along a": {"Sc": -0.001, "Fe": 0.045}}}, "ground_state": {"method": "r²SCAN", "program": "dft", "energy_above_hull_meV_per_atom": 18, "magnetic_order": "antiferromagnetic"}, "notes_on_the_results": {"notes": ["In the calculated order, spins are opposed in all of the Fe–Fe pairs at 3.96 Å. The real crystal's pattern can be another.", "Spin–orbit coupling is added to the collinear state by second variation. In r²SCAN the spin moments within atomic spheres are Sc ±0.07, Fe ±1.63 μB.", "The easy axis is c. Spins at right angles to it, along a, cost 0.169 meV per magnetic atom more, so K = 0.178 MJ/m³, to within about 0.016 from the k-points and how they are summed.", "In meV per magnetic atom, the energy along a less that along c is made of +0.167 from spin–orbit coupling in second variation with smearing, +0.005 from removing the smearing and −0.003 from the dipolar fields between the atoms (without a sample's shape). Half the change in each element's spin–orbit energy is Sc −0.006, Fe +0.172, Ga −0.009, Ge +0.008. That splits what two elements cause together equally between them, and would add up to the first part if second order were exact.", "Orbital moments are means over a site's atoms, projected on orthogonalised (Löwdin) atomic orbitals, in second variation, and positive where parallel to the atom's spin.", "The dipolar part is summed over the spin density of the run without spin–orbit coupling. It leaves out each atom's field on itself, taking an atom to be all the points that lie nearest to it.", "In its projected form, r²SCAN sees the spin density only along the direction that is being tested, so a tilt of the spins away from that direction has no exchange field.", "The finest k-mesh has 1,440 points. The directions' energies are summed on it by tetrahedra, which have no smearing but converge more slowly with the k-mesh. The density, the spin and orbital moments and the elements' shares have a Gaussian smearing of 0.1 eV. The PAW data and the cutoff, of 561 eV, are the defaults of the DFT code."]}, "run_times": {"this_property": ["r²SCAN single point (18 atoms, 180 k-points, spin-polarised): 74 s on 4 vCPUs (Intel Xeon).", "NumPy and SciPy, dipolar sum over the spin density: 14 s on 4 vCPUs (Intel Xeon).", "r²SCAN single point with force-theorem magnetic anisotropy, continued from the converged state (18 atoms, 180 k-points, 1,440-point k-mesh for the non-self-consistent bands, spin-polarised): 25 min on 4 vCPUs (Intel Xeon).", "Together these used 1.7 vCPU-hours."]}}